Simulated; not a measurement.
{"formula": "CaAg5Al2", "space_group": "Immm", "property": "relaxed structure and formation energy", "method": {"name": "r²SCAN", "program": "dft", "known_error": "On alloys and other crystals with few anions or none in our tests, it missed measured formation enthalpies by 0.05 eV per atom and volumes by 1.5% on average. Its competing phases and elements may have used any of our builds. Put on one zero, their energies agreed within 0.13 meV per atom in nine of ten, but about one magnetic run in fifty ended in another state."}, "notes": ["A learned potential took the relaxation's first steps, and DFT finished it. No distortion of lower symmetry was looked for, except any that an order of spins or orbitals brings, so the crystal may be unstable against one.", "The hull is built from a list of measured and predicted phases of these elements, in the same method. Most of those were relaxed by a learned potential and then loosely by DFT, which in a few left the potential's cell as it was.", "In our tests the cohesive energies of 22 transition metals missed by 0.4 eV per atom on average, and a compound carries its elements' errors in proportion.", "The states at the Fermi level are averaged over about 0.1 eV.", "A label such as Ag1 counts that element's sites, in the structure's order.", "The formation energy is relative to fcc Ca, fcc Ag and fcc Al.", "Our list of phases has no other structure of this formula, so none was compared."], "structure": {"cell": {"a": 3.935, "b": 7.627, "c": 10.459}, "sites": [["Ca", "2a", 0, 0, 0], ["Ag", "2d", 0.5, 0, 0.5], ["Ag", "8l", 0, 0.1943, 0.3565], ["Al", "4j", 0.5, 0, 0.2469]], "relaxed_in": "r²SCAN", "before_relaxation": {"source": "a calculated one from the Alexandria database", "space_group": "Immm", "cell": {"a": 3.852, "b": 7.787, "c": 10.674}, "sites": [["Ca", "2a", 0, 0, 0], ["Ag", "2d", 0.5, 0, 0.5], ["Ag", "8l", 0, 0.1994, 0.3575], ["Al", "4j", 0.5, 0, 0.2477]]}}, "values": {"formation_energy_eV_per_atom": -0.11, "energy_above_hull_meV_per_atom": 99, "cohesive_energy_eV_per_atom": 3.06, "band_gap_eV": 0.0, "states_at_fermi_level_per_eV_per_atom": 0.38, "unenhanced_sommerfeld_coefficient_mJ_per_K2_per_mol_of_atoms": 0.91, "density_g_per_cm3": 6.7, "volume_Å3_per_atom": 19.62, "magnetic_order": "none", "dimensions_of_bonding": 3, "is_polar": false, "nearest_neighbours_Å": {"Ag–Al": 2.57, "Ca–Al": 3.25}, "neighbours": {"Ca": "4 Al at 3.25 Å, 8 Ag at 3.40 Å and 2 Ca at 3.94 Å [2 more Ag at 3.81 Å]", "Ag1": "2 Al at 2.65 Å and 8 Ag at 2.88 Å", "Ag2": "3 Al (1 at 2.57 and 2 at 2.72 Å), 6 Ag at 2.88 to 3.09 Å and 2 Ca at 3.40 Å", "Al": "7 Ag (2 at 2.57, 1 at 2.65 and 4 at 2.72 Å) and 2 Ca at 3.25 Å"}, "shortest_distances_of_other_pairs_Å": {"Al–Al": 3.94}, "lowest_mixture_of_other_formulas": [{"formula": "CaAg8Al4", "space_group": "I4/mmm", "share_of_atoms": 0.464, "formation_energy_eV_per_atom": -0.183, "structure_is_from": "OQMD"}, {"formula": "CaAg4Al", "space_group": "Cmmm", "share_of_atoms": 0.429, "formation_energy_eV_per_atom": -0.223, "structure_is_by_analogy": true}, {"formula": "CaAg3Al2", "space_group": "Cmmm", "share_of_atoms": 0.107, "formation_energy_eV_per_atom": -0.275, "structure_is_by_analogy": true}], "energy_above_that_mixture_meV_per_atom": 99}, "notes_on_the_results": {"notes": ["No lower state came from starting with parallel spins."]}, "run_times": {"relaxation_and_ground_state": ["The learned potential PET-MAD, first guess at the structure, which DFT may not use (8 atoms): 10 s on 4 vCPUs (Intel Xeon).", "r²SCAN single point, 5 runs (8 atoms): from 12 s (72 k-points, spin-polarised) to 28 s (640 k-points) on 4 vCPUs (Intel Xeon), summing to 92 s.", "r²SCAN relaxation (8 atoms, 288 k-points, 7 steps): 12 s on 16 vCPUs (Intel Xeon).", "r²SCAN single point with band energies (8 atoms, 288 k-points, bands at 269 k-points): 15 s on 16 vCPUs (Intel Xeon).", "Together these used 14 vCPU-minutes."]}}